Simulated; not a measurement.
{"step": "N2O* → N2* + O*", "face": "Ir(111)", "about": "Part of a network of reactions for the thermal atomic layer deposition of Ir on itself. The slab was cut from the crystal at rev-vdW-DF2's lattice (a = 3.859 Å), and is 11.1 Å thick, with its lowest 67% of atoms held. In rev-vdW-DF2's tests of this slab with Cl, CO and an adatom, a finer k-mesh than the energies' moved an energy of adsorption by up to 0.02 eV (1.0%), a wider cell (where the site was the same) by 0.05 eV (2.3%), and more held layers by 0.06 eV (2.9%), where the percentages are of those energies' mean size.", "method": "Plane-wave PAW DFT in our DFT code. rev-vdW-DF2 made the structures and vibrations, from starts that learned potentials proposed, and r²SCAN+rVV10, optB88-vdW and RPBE are single points on those structures. optB88-vdW is close kin to rev-vdW-DF2, so their agreement shows little, and RPBE has no dispersion, so it binds large fragments too weakly. A star marks what is adsorbed. Each fragment is alone in its cell on a clean face, where a film that grows is crowded and rough. Energies are electronic, with no zero-point energy unless they say so. The slab is Ir96, with its lowest 64 atoms held, in a cell of 1.03 nm² by 27.5 Å, with a dipole correction. Its k-mesh is 2×2 shifted for structures and 3×3 shifted for energies, which are extrapolated from a Gaussian smearing of 0.2 eV. Each energy had a search for lower electronic states. rev-vdW-DF2's also tested for a magnet, and the other methods have spin only where it found one. Wavenumbers are with the slab held still, so by the reduced mass the stretch of a bond to one of its atoms is too low, by up to about half where that atom is much the lighter. Reactants and products are each at their lowest found, and apart, from runs that aren't among those timed here. For a metal complex that any cycle doses, a whole silane, H2, O2, O3 and N2O, that is only among the forms in which it lands from the gas. Free molecules and solids were relaxed in rev-vdW-DF2 too, in cells and meshes of their own, and each method has one cutoff for them and the slab. Atoms count as bonded within 1.22 times the sum of their covalent radii plus 0.1 Å, and hollows of different stacking aren't told apart.", "search": "The learned potential PET-MAD began 18 scans and 40 guesses with the bonds half made, and refined the lowest, which it also tried at 24 other places. Another learned potential climbed from 32 copies of the lowest tops. DFT tried 1 of the lowest paths, and a lower one may exist. Moves between sites and conformers are taken to be faster than the step. One calculator jumped between all these structures, which is the likely cause of any warning on its trajectory's energy.", "known_errors": ["Against 15 barriers of small molecules on Ru, Rh, Ir and NiAl, derived from measurements (three are those of functionals that match molecular beams, one of them RPBE), the mean absolute error was 0.41 eV (46% of the mean size) in rev-vdW-DF2, 0.50 (55%) in r²SCAN+rVV10, 0.35 (39%) in optB88-vdW and 0.16 (18%) in RPBE. On average rev-vdW-DF2 put the 7 from the gas 0.56 eV (77%) too low, the 5 splittings on the surface 0.29 eV (31%) too low and the 3 recombinations 0.28 eV (22%) too high. In rev-vdW-DF2, 29 differences between them of over 0.2 eV (0.87 on average) were 58% off, and 86% had the right sign. So rev-vdW-DF2 missed our pass mark (0.2 eV and 25%, with differences under 50% off and 85% right in sign). RPBE met it. Trends between faces are barely tested. No measured case had a halogen, a precursor or a large ligand, or was on Mo or a silicide.", "A random 162 steps were searched again on PET-MAD alone, about three times as hard and from another seed. In rev-vdW-DF2 its top was over 0.1 eV lower (about 14% of a typical barrier) in 24, and that much higher in 11. Only 10 of the lower ones were converged saddles that lead to the products, and those were at most 0.5 eV lower.", "As a test of the program alone, VASP made r²SCAN+rVV10 single points on the same structures for 1099 steps of smaller fragments without spin. Its barriers differed from our DFT code's by a mean 0.004 eV (0.6% of their mean size), and by at most 0.03."], "outcome": "The top is a saddle that was converged on DFT's forces, with a negative curvature along its mode. DFT relaxations from its two sides gave the structures before and after it. Those could stop at 0.05 eV/Å, so either may be a shelf and no true minimum.", "top_above_the_reactants_eV": {"rev-vdW-DF2": 0.03, "r²SCAN+rVV10": 0.05, "optB88-vdW": 0.02, "RPBE": 0.04, "range": "0.03 eV, of values near zero (0.03 eV without RPBE)"}, "top_above_the_free_molecule_eV": {"rev-vdW-DF2": -0.53, "r²SCAN+rVV10": -0.7, "optB88-vdW": -0.57, "RPBE": 0.29, "range": "0.99 eV, 189% of their mean size (0.17 eV without RPBE)", "signs": "differ, but only by RPBE's"}, "reaction_energy_eV": {"rev-vdW-DF2": -2.32, "r²SCAN+rVV10": -2.5, "optB88-vdW": -2.36, "RPBE": -2.34, "range": "0.18 eV, 8% of their mean size (0.18 eV without RPBE)", "signs": "agree"}, "rates": {"about": "By transition-state theory, at kT/h over the highest in free energy of the top and the two sides, with no tunnelling, diffusion or count of equivalent paths. Where two fragments meet, a constant is per site, and is to be multiplied by both coverages. The adsorbate's atoms vibrate harmonically on a rigid slab, with imaginary modes and those under 50 cm⁻¹ raised to that, which understates the entropy of what is loosely bound.", "°C": [200, 300, 400], "forward": {"rev-vdW-DF2_zero_point_change_to_the_top_eV": -0.03, "rev-vdW-DF2_prefactor_over_the_top_at_300_°C_per_s": "8.4e+12", "log10_rate_constant_per_s": {"rev-vdW-DF2": [12.9, 12.9, 12.9], "r²SCAN+rVV10": [12.7, 12.8, 12.9], "optB88-vdW": [13.0, 13.0, 13.1], "RPBE": [12.8, 12.9, 12.9], "range": [0.3, 0.2, 0.2], "range_without_RPBE": [0.3, 0.2, 0.2]}}, "backward": {"rev-vdW-DF2_zero_point_change_to_the_top_eV": -0.04, "rev-vdW-DF2_prefactor_over_the_top_at_300_°C_per_s": "4.2e+12", "log10_rate_constant_per_s": {"rev-vdW-DF2": [-12.0, -7.7, -4.7], "r²SCAN+rVV10": [-14.1, -9.4, -6.1], "optB88-vdW": [-12.3, -7.9, -4.8], "RPBE": [-12.3, -7.9, -4.8], "range": [2.1, 1.7, 1.4], "range_without_RPBE": [2.1, 1.7, 1.4]}}, "from_the_gas": {"about": "Of an ideal gas that is trapped at every collision, and then either leaves or takes this step, on 15 sites a nm².", "collisions_per_site_and_s_at_10_Pa": [12000.0, 11000.0, 10000.0], "log10_chance_per_collision": {"rev-vdW-DF2": [0.0, 0.0, -0.1], "r²SCAN+rVV10": [0.0, 0.0, 0.0], "optB88-vdW": [0.0, 0.0, 0.0], "RPBE": [-6.3, -5.7, -5.3], "range": [6.3, 5.7, 5.3], "range_without_RPBE": [0.0, 0.0, 0.1]}}}, "in_rev-vdW-DF2": {"apart": {"N2O*": "N to 1 Ir; O to 1 Ir", "N2*": "N to 1 Ir", "O*": "O to 3 Ir"}, "along_the_path": {"before": {"eV_against_the_top_on_the_structures_mesh": -0.03, "parting_N2–O3_Å": 1.36, "bonded": "N to 1 Ir; O to 1 Ir"}, "top": {"eV_against_the_top_on_the_structures_mesh": 0.0, "parting_N2–O3_Å": 1.5, "bonded": "N to 1 Ir; O to 1 Ir"}, "after": {"eV_against_the_top_on_the_structures_mesh": -1.35, "parting_N2–O3_Å": 3.21, "bonded": "N to 1 Ir; O to 1 Ir"}}, "at_the_top": {"bonds_to_the_slab_Å": {"N1–Ir(s)": [1.97], "O3–Ir(s)": [1.96]}, "own_bonds_Å": {"N1–N2": 1.19, "N2–O3": 1.5}, "bader_charge_e": -0.7, "bader_charges_e": {"N1": -0.29, "N2": 0.13, "O3": -0.54}, "work_function_eV": {"clean": 5.75, "with_it": 6.09}, "d_band_centre_of_the_bonded_atoms_when_clean_eV": -2.13, "largest_move_of_a_slab_atom_Å": 0.11, "wavenumbers_cm-1": "456i 96 128 183 374 389 477 632 1624", "structure_Å": "N1 0.00 0.00 2.05; N2 -0.50 -0.84 2.72; O3 -1.16 -2.00 2.04; Ir(s) 0.18 0.30 0.11; Ir(s) -1.21 -2.06 0.08"}}, "notes": ["In RPBE the reactant lies above the free molecule at this structure, so that method's rates here mean little."], "run_times": ["a search for a fragment's poses with the learned potential PET-MAD (99 atoms): 608 s on 16 vCPUs (AMD EPYC).", "a search for a step's saddles with the learned potential PET-MAD (99 atoms): 1,178 s on 16 vCPUs (AMD EPYC).", "rev-vdW-DF2 search for a saddle and its ends in our DFT code, with the learned potential PET-MAD choosing the steps (99 atoms): 454 s on 16 vCPUs (AMD EPYC).", "rev-vdW-DF2 relaxation of a slab in our DFT code (96 atoms): 58 s on 16 vCPUs (AMD EPYC).", "rev-vdW-DF2 single point on a slab in our DFT code, with a search for lower electronic states, 3 runs (96 to 99 atoms): 30 to 571 s each on 16 vCPUs (AMD EPYC).", "r²SCAN+rVV10 single point on a slab in our DFT code, with a search for lower electronic states, 2 runs (96 to 99 atoms): 206 to 334 s each on 16 vCPUs (AMD EPYC).", "optB88-vdW single point on a slab in our DFT code, with a search for lower electronic states, 2 runs (96 to 99 atoms): 52 to 104 s each on 16 vCPUs (AMD EPYC).", "RPBE single point on a slab in our DFT code, with a search for lower electronic states, 2 runs (96 to 99 atoms): 39 to 80 s each on 16 vCPUs (AMD EPYC).", "searches for saddles and their ends with a learned potential, and not DFT (99 atoms): 8 s on one shared H100.", "rev-vdW-DF2 force constants of an adsorbate by finite differences in our DFT code (99 atoms): 436 s on 16 vCPUs (AMD EPYC)."]}